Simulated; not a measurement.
{"formula": "Na3Sc2(PO4)3", "space_group": "Cc", "property": "electric field gradients and quadrupole couplings", "method": {"name": "r²SCAN", "program": "dft", "known_error": "In our tests on 74 crystals, 83 quadrupole couplings of various elements lay typically 10% from the measured ones, and within 25% four times in five, though small ones can be far off."}, "notes": ["The gradients are for atoms at rest. Vzz is the tensor's principal value of largest size. A coupling is the size of eQVzz/h, for the isotope's tabulated quadrupole moment Q (Stone, IAEA, INDC(NDS)-0833, 2021). A site's number counts its element's sites in the structure's order.", "The remaining notes are on the crystal's structure and ground state.", "The gap in r²SCAN is typically 20 to 30% too narrow, by our tests."], "caution": "Some of these results are doubtful; see the notes after them.", "values": {"sites": {"Na1": {"Vzz_1e21_V_per_m2": -1.34, "asymmetry": 0.89, "Vzz_axis": "at 27° to its shortest bond (to O)", "isotope": "23Na", "quadrupole_coupling_size_MHz": 3.37, "highest_NQR_line_MHz": 1.89}, "Na2": {"Vzz_1e21_V_per_m2": -1.49, "asymmetry": 0.89, "Vzz_axis": "at 35° to its shortest bond (to O)", "isotope": "23Na", "quadrupole_coupling_size_MHz": 3.75, "highest_NQR_line_MHz": 2.11}, "Na3": {"Vzz_1e21_V_per_m2": -0.58, "asymmetry": 0.67, "Vzz_axis": "at 28° to its shortest bond (to O)", "isotope": "23Na", "quadrupole_coupling_size_MHz": 1.46, "highest_NQR_line_MHz": 0.783}, "Sc1": {"Vzz_1e21_V_per_m2": 0.81, "asymmetry": 0.16, "isotope": "45Sc", "quadrupole_coupling_size_MHz": 4.32, "highest_NQR_line_MHz": 0.922}, "Sc2": {"Vzz_1e21_V_per_m2": -1.27, "asymmetry": 0.87, "isotope": "45Sc", "quadrupole_coupling_size_MHz": 6.74, "highest_NQR_line_MHz": 1.33}, "P1": {"Vzz_1e21_V_per_m2": -0.44, "asymmetry": 0.34}, "P2": {"Vzz_1e21_V_per_m2": 0.34, "asymmetry": 0.49}, "P3": {"Vzz_1e21_V_per_m2": 0.34, "asymmetry": 0.29}, "O1": {"Vzz_1e21_V_per_m2": 8.9, "asymmetry": 0.13, "isotope": "17O", "quadrupole_coupling_size_MHz": 5.51, "highest_NQR_line_MHz": 1.65}, "O2": {"Vzz_1e21_V_per_m2": 9.02, "asymmetry": 0.04, "isotope": "17O", "quadrupole_coupling_size_MHz": 5.58, "highest_NQR_line_MHz": 1.67}, "O3": {"Vzz_1e21_V_per_m2": 8.88, "asymmetry": 0.16, "isotope": "17O", "quadrupole_coupling_size_MHz": 5.5, "highest_NQR_line_MHz": 1.64}, "O4": {"Vzz_1e21_V_per_m2": 8.99, "asymmetry": 0.1, "isotope": "17O", "quadrupole_coupling_size_MHz": 5.57, "highest_NQR_line_MHz": 1.67}, "O5": {"Vzz_1e21_V_per_m2": 8.78, "asymmetry": 0.18, "isotope": "17O", "quadrupole_coupling_size_MHz": 5.43, "highest_NQR_line_MHz": 1.62}, "O6": {"Vzz_1e21_V_per_m2": 8.73, "asymmetry": 0.18, "isotope": "17O", "quadrupole_coupling_size_MHz": 5.41, "highest_NQR_line_MHz": 1.61}, "O7": {"Vzz_1e21_V_per_m2": 8.63, "asymmetry": 0.13, "isotope": "17O", "quadrupole_coupling_size_MHz": 5.34, "highest_NQR_line_MHz": 1.6}, "O8": {"Vzz_1e21_V_per_m2": 8.5, "asymmetry": 0.06, "isotope": "17O", "quadrupole_coupling_size_MHz": 5.26, "highest_NQR_line_MHz": 1.58}, "O9": {"Vzz_1e21_V_per_m2": 8.87, "asymmetry": 0.13, "isotope": "17O", "quadrupole_coupling_size_MHz": 5.49, "highest_NQR_line_MHz": 1.64}, "O10": {"Vzz_1e21_V_per_m2": 8.51, "asymmetry": 0.11, "isotope": "17O", "quadrupole_coupling_size_MHz": 5.27, "highest_NQR_line_MHz": 1.58}, "O11": {"Vzz_1e21_V_per_m2": 8.69, "asymmetry": 0.16, "isotope": "17O", "quadrupole_coupling_size_MHz": 5.38, "highest_NQR_line_MHz": 1.61}, "O12": {"Vzz_1e21_V_per_m2": 8.86, "asymmetry": 0.18, "isotope": "17O", "quadrupole_coupling_size_MHz": 5.48, "highest_NQR_line_MHz": 1.63}}}, "structure": {"cell": {"a": 15.402, "b": 8.931, "c": 9.108, "beta": 123.4}, "sites": [["Na", "4a", 0, 0.075, 0], ["Na", "4a", 0.1398, 0.3514, 0.7616], ["Na", "4a", 0.3339, 0.1098, 0.0841], ["Sc", "4a", 0.2274, 0.2531, 0.2667], ["Sc", "4a", 0.4261, 0.247, 0.8708], ["P", "4a", 0.1866, 0.1096, 0.5823], ["P", "4a", 0.3308, 0.4543, 0.0719], ["P", "4a", 0.4686, 0.1095, 0.5602], ["O", "4a", 0.072, 0.3136, 0.1208], ["O", "4a", 0.0813, 0.1787, 0.5265], ["O", "4a", 0.1814, 0.0607, 0.1039], ["O", "4a", 0.2129, 0.1336, 0.4448], ["O", "4a", 0.2539, 0.348, 0.0781], ["O", "4a", 0.2672, 0.4506, 0.4045], ["O", "4a", 0.27, 0.1815, 0.7602], ["O", "4a", 0.3845, 0.1831, 0.3856], ["O", "4a", 0.3903, 0.4472, 0.7361], ["O", "4a", 0.4111, 0.3601, 0.0615], ["O", "4a", 0.4409, 0.1271, 0.6972], ["O", "4a", 0.4759, 0.0603, 0.0397]], "relaxed_in": "r²SCAN", "starting_structure": "a calculated one from the Materials Project"}, "ground_state": {"method": "r²SCAN", "program": "dft", "energy_above_hull_meV_per_atom": 0, "magnetic_order": "none"}, "notes_on_the_results": {"notes": ["Where the asymmetry is near 1, Vzz's sign and axis say little."]}, "run_times": {"this_property": ["r²SCAN single point with electric field gradients (40 atoms, 72 k-points): 21 s on 16 vCPUs (AMD EPYC)."]}}